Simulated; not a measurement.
{"film": "amorphous In–Zn oxide (In:Zn = 1:1)", "defect": "one added H", "method": "Plane-wave PAW DFT in VASP 6.6.1, with the potentials In_d, Ga_d_GW, Zn, O and H, at 450 eV, in a periodic amorphous cell of about 72 metal atoms, made self-consistent at the one k-point (¼, ¼, ¼). Each run begins with a rough one in PBEsol, which in a charged cell gives a BRMIX warning, as it starts from neutral atoms. Every run is a single point at a structure that r²SCAN relaxed in our DFT code, in a cell that a learned potential had quenched. A defect's structure is a minimum from a search about one site. It needn't be the lowest there, nor its charge the stable one. The cell has one defect for about 100 O, and a uniform background cancels any charge. Its O are matched to the perfect film's by the least movement, which also names any vacant site, and a distance from the defect is from the nearest of that site and its H. r²SCAN and LAK are meta-GGAs, and HSE06 is a screened hybrid. A quadrupole coupling, as NMR sees it, is C_Q = eQV_zz/h, where V_zz is the largest principal value in size of the electric field gradient at the nucleus, with the atoms at rest and no spin. η is that tensor's asymmetry, from 0 to 1, and near 1 the sign of C_Q means little. Q is 2.85783 for ²H, −25.58 for ¹⁷O, 772 for ¹¹⁵In, 107 for ⁷¹Ga and 122 for ⁶⁷Zn, in mb (Pyykkö, Mol. Phys. 116, 1328, 2018), the last good to 8%. The cores are frozen, so their polarisation is left out. The atoms described are any H, any hydroxyl's O, the nearest metal to any H on metal and, where electrons are trapped, the nearby metal or pair of metals whose spheres gain most s electrons in r²SCAN. Beside an H, those must also match the metals that hold the electrons in our DFT code. If that leaves no O or no metal, the most changed one is added, which is that within 4 Å whose 1s level the defect moves most, up or down. In, Ga and Zn count as bonded to O within 2.65, 2.35 and 2.5 Å, and to H within 2.45, 2.2 and 2.25, and H to O within 1.3.", "film's_making": "The film is modelled by 7 cubic, periodic and stoichiometric cells of 162 atoms, with no surface and no hydrogen of their own. A learned potential cooled each from a melt, at 10 K/ps from 1,900 to 700 K, at no pressure. 5 more of this film's cells were dropped for beginning to crystallise. r²SCAN relaxed the cells to zero pressure, though a cube keeps a shear stress of about 1 GPa, and aged them: it put a vacancy (neutral, and +2) or a proton at each O, or a hydride beside each metal atom, relaxed, undid that and relaxed again, and kept any form that was over 0.04 eV lower with no O–O or metal–metal bond. A wider search can still find lower ones. A sputtered or ALD film isn't made so, and its structure may differ.", "known_errors": "Against PySCF's r²SCAN with all electrons in 11 small molecules, the gradients at In, Ga and Zn were on average 10 to 12% too small with the usual potentials, and 2 to 4% with semicore ones, which free the next s and p shells. With either they were about 4% too small at O, and 3% too large at H. In four cells of amorphous InGaZnO₄, semicore potentials raised In's by 10%, Ga's by 9% and Zn's by 4%. No value here is corrected for that. In five defects' cells with the usual potentials, a cutoff of 600 eV or four k-points moved an element's in r²SCAN by under 1% on average. No larger cell was tried, and no second code has repeated a film.", "lab_check": "Against seven measured couplings of Zn, Ga and O in crystalline oxides and hydroxides, r²SCAN's median miss was 20%, which misses our bar of 15%, LAK's 20% and HSE06's 18%. r²SCAN's were 20 to 26% too small at three Ga, 43% at the one Zn, and up to 17% too large at three O. With semicore potentials, which we tried afterwards, its median miss was 18%. We found none at In or H, or in a film.", "series": "Quadrupole couplings: added H atoms in amorphous In–Zn oxide (In:Zn = 1:1)", "cell": {"name": "cell 4, site 161, from a search of the whole cell", "atoms_with_no_defect": "In36 Zn36 O90", "side_Å": 12.76, "film's_density_g/cm³": 6.32}, "charge": "−1", "hydrogen_is": "a hydroxyl", "atoms_within_4_Å_of_the_defect_or_described_below,_by_their_numbers_in_this_cell,_xyz_in_Å": "H 162: 0.00 0.00 0.00; O 158: 0.65 -0.33 -0.69; O 104: -1.43 0.48 0.63; In 21: -0.90 -1.34 -1.98; Zn 64: 1.40 -2.16 -0.03; In 16: -1.49 2.01 -0.87; In 30: 2.28 1.38 -1.06; Zn 54: -2.70 -0.97 0.40; O 160: 0.42 2.40 -1.56; In 10: 1.56 0.15 2.44; O 102: 2.15 1.70 1.03; O 161: -0.27 -3.00 -0.62; O 72: 2.56 -1.46 1.36; O 151: -1.38 0.44 -2.91; O 101: 0.08 1.58 2.97; Zn 68: 0.33 1.30 -3.21; In 34: -2.09 1.74 2.31; O 95: -1.09 3.26 1.03; O 136: -2.94 -1.66 -1.49; O 96: -2.29 -2.49 1.47; O 78: 2.13 0.58 -3.01; O 137: 0.59 -2.35 -3.05; In 7: 0.85 3.37 1.87; O 147: 2.90 -2.34 -1.36; In 22: -4.13 1.85 -0.58", "about_this_form": ["Unlike most, this form came from a search of the whole cell, and its H lies within 3.5 Å of the site.", "Its H is bonded as at charge +1, and metals nearby trap the two further electrons. Except in Ga-rich films with no In, such forms nearly always lie over their site's form at +1 in HSE06, even with the Fermi level at the conduction edge.", "The film doesn't go back once this defect is undone, so its changes include a lasting rearrangement."], "nuclei": [{"nucleus": "²H of atom 162", "is": "a hydroxyl's H", "neighbours_(and_how_many_O_each_metal_has)": "nearest O at 1.002 and 1.64 Å; its O has Zn at 2.08 Å (4 O), In at 2.25 Å (5 O), In at 2.39 Å (6 O)", "C_Q_MHz": {"r²SCAN": 0.187, "LAK": 0.184, "HSE06": 0.187}, "η": {"r²SCAN": 0.03, "LAK": 0.03, "HSE06": 0.02}}, {"nucleus": "¹⁷O of atom 158", "is": "a hydroxyl's O", "neighbours_(and_how_many_O_each_metal_has)": "Zn at 2.08 Å (4 O), In at 2.25 Å (5 O), In at 2.39 Å (6 O); H at 1.002 Å", "from_the_defect_Å": 1.0, "in_the_perfect_film": "Zn at 2.09 Å (4 O), In at 2.21 Å (5 O), In at 2.33 Å (6 O), In at 2.34 Å (6 O)", "moved_from_there_Å": 0.33, "in_the_perfect_film_in_r²SCAN": {"C_Q_MHz": 3.46, "η": 0.29}, "C_Q_MHz": {"r²SCAN": -4.12, "LAK": -4.45, "HSE06": -4.09}, "η": {"r²SCAN": 0.66, "LAK": 0.59, "HSE06": 0.7}}, {"nucleus": "¹¹⁵In of atom 16", "is": "a metal with a share of the trapped electrons", "neighbours": "O at 2.07, 2.15, 2.31 and 2.58 Å; nearest metal In at 2.67 Å", "from_the_defect_Å": 2.65, "in_the_perfect_film": "O at 2.04, 2.06, 2.14, 2.32, 2.33 and 2.49 Å; nearest metal Zn at 2.94 Å", "moved_from_there_Å": 0.53, "s_electrons_gained_in_r²SCAN": 0.17, "in_the_perfect_film_in_r²SCAN": {"C_Q_MHz": -350, "η": 0.71}, "C_Q_MHz": {"r²SCAN": -364, "LAK": -380, "HSE06": -387}, "η": {"r²SCAN": 0.83, "LAK": 0.79, "HSE06": 0.81}}, {"nucleus": "¹¹⁵In of atom 22", "is": "a metal with a share of the trapped electrons", "neighbours": "O at 2.10, 2.13, 2.15 and 2.26 Å; nearest metal In at 2.67 Å", "from_the_defect_Å": 4.56, "in_the_perfect_film": "O at 2.05, 2.08, 2.13, 2.13 and 2.25 Å; nearest metal In at 3.07 Å", "moved_from_there_Å": 0.4, "s_electrons_gained_in_r²SCAN": 0.07, "in_the_perfect_film_in_r²SCAN": {"C_Q_MHz": 138, "η": 0.63}, "C_Q_MHz": {"r²SCAN": 189, "LAK": 195, "HSE06": 199}, "η": {"r²SCAN": 0.84, "LAK": 0.92, "HSE06": 0.88}}], "other_atoms_within_4_Å": {"columns": "the atom (and its neighbours), its distance from the defect in Å, C_Q in MHz in the perfect film in r²SCAN, the same here in r²SCAN, LAK and HSE06, and η here in r²SCAN", "rows": ["O 104 (In2Zn, was In3Zn) 1.64 1.93 2.25 2.06 2.47 0.13", "In 21 (5 O) 2.55 201 276 275 293 0.55", "Zn 64 (4 O) 2.58 -23.1 -23.2 -23.7 -24.7 0.46", "In 30 (6 O) 2.87 197 -206 -205 -218 0.89", "Zn 54 (4 O) 2.89 27.0 21.0 21.3 21.2 0.51", "O 160 (In2Zn2) 2.89 1.60 -2.24 -2.05 -2.45 0.81", "In 10 (5 O) 2.90 359 369 364 389 0.16", "O 102 (In4) 2.93 1.41 1.84 1.71 1.98 0.61", "O 161 (InZn3) 3.08 2.73 2.34 2.25 2.43 0.70", "O 72 (In3Zn) 3.25 3.34 3.24 2.99 3.42 0.09", "O 151 (In2Zn2) 3.25 -2.98 -2.75 -2.56 -2.91 0.60", "O 101 (In4) 3.37 1.13 2.01 1.84 2.16 0.45", "Zn 68 (4 O) 3.48 18.0 20.7 21.1 21.3 0.44", "In 34 (6 O) 3.57 257 194 191 204 0.97", "O 95 (In4) 3.59 -1.62 -1.95 -1.81 -2.10 0.50", "O 136 (InZn3) 3.69 -2.75 3.88 3.64 4.04 0.78", "O 96 (Zn4) 3.69 -2.55 -2.87 -2.73 -2.97 0.23", "O 78 (InZn3) 3.73 3.62 3.61 3.35 3.77 0.40", "O 137 (In2Zn2) 3.90 2.99 -3.24 -3.07 -3.44 0.90", "In 7 (6 O) 3.95 244 308 307 323 0.58", "O 147 (In2Zn2) 3.97 1.87 2.26 2.13 2.37 0.56"]}, "run_times": ["r²SCAN ground state, with core levels and field gradients, in VASP, 2 runs (162 to 163 atoms): 439 to 1,115 s each on 16 vCPUs (Intel Xeon).", "LAK ground state, with core levels and field gradients, in VASP (163 atoms): 1,265 s on 16 vCPUs (AMD EPYC).", "HSE06 ground state, with core levels and field gradients, in VASP (163 atoms): 2,526 s on 16 vCPUs (Intel Xeon)."]}